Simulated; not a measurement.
{"film": "amorphous InGaZnO₄ (cooled at 270 K/ps)", "defect": "an oxygen vacancy", "method": "Plane-wave PAW DFT in VASP 6.6.1, with the potentials In_d, Ga_d_GW, Zn, O and H, at 450 eV, in a periodic amorphous cell of about 72 metal atoms, made self-consistent at the one k-point (¼, ¼, ¼). Each run begins with a rough one in PBEsol, which in a charged cell gives a BRMIX warning, as it starts from neutral atoms. Every run is a single point at a structure that r²SCAN relaxed in our DFT code, in a cell that a learned potential had quenched. A defect's structure is a minimum from a search about one site. It needn't be the lowest there, nor its charge the stable one. The cell has one defect for about 100 O, and a uniform background cancels any charge. Its O are matched to the perfect film's by the least movement, which also names any vacant site, and a distance from the defect is from the nearest of that site and its H. r²SCAN and LAK are meta-GGAs, and HSE06 is a screened hybrid. A quadrupole coupling, as NMR sees it, is C_Q = eQV_zz/h, where V_zz is the largest principal value in size of the electric field gradient at the nucleus, with the atoms at rest and no spin. η is that tensor's asymmetry, from 0 to 1, and near 1 the sign of C_Q means little. Q is 2.85783 for ²H, −25.58 for ¹⁷O, 772 for ¹¹⁵In, 107 for ⁷¹Ga and 122 for ⁶⁷Zn, in mb (Pyykkö, Mol. Phys. 116, 1328, 2018), the last good to 8%. The cores are frozen, so their polarisation is left out. The atoms described are any H, any hydroxyl's O, the nearest metal to any H on metal and, where electrons are trapped, the nearby metal or pair of metals whose spheres gain most s electrons in r²SCAN. Beside an H, those must also match the metals that hold the electrons in our DFT code. If that leaves no O or no metal, the most changed one is added, which is that within 4 Å whose 1s level the defect moves most, up or down. In, Ga and Zn count as bonded to O within 2.65, 2.35 and 2.5 Å, and to H within 2.45, 2.2 and 2.25, and H to O within 1.3.", "film's_making": "The film is modelled by 8 cubic, periodic and stoichiometric cells of 168 atoms, with no surface and no hydrogen of their own. A learned potential cooled each from a melt, at 270 K/ps from 1,900 to 700 K, at no pressure. r²SCAN relaxed the cells to zero pressure, though a cube keeps a shear stress of about 1 GPa, and aged them: it put a vacancy (neutral, and +2) or a proton at each O, or a hydride beside each metal atom, relaxed, undid that and relaxed again, and kept any form that was over 0.04 eV lower with no O–O or metal–metal bond. A wider search can still find lower ones. A sputtered or ALD film isn't made so, and its structure may differ.", "known_errors": "Against PySCF's r²SCAN with all electrons in 11 small molecules, the gradients at In, Ga and Zn were on average 10 to 12% too small with the usual potentials, and 2 to 4% with semicore ones, which free the next s and p shells. With either they were about 4% too small at O, and 3% too large at H. In four cells of amorphous InGaZnO₄, semicore potentials raised In's by 10%, Ga's by 9% and Zn's by 4%. No value here is corrected for that. In five defects' cells with the usual potentials, a cutoff of 600 eV or four k-points moved an element's in r²SCAN by under 1% on average. No larger cell was tried, and no second code has repeated a film.", "lab_check": "Against seven measured couplings of Zn, Ga and O in crystalline oxides and hydroxides, r²SCAN's median miss was 20%, which misses our bar of 15%, LAK's 20% and HSE06's 18%. r²SCAN's were 20 to 26% too small at three Ga, 43% at the one Zn, and up to 17% too large at three O. With semicore potentials, which we tried afterwards, its median miss was 18%. We found none at In or H, or in a film.", "series": "Quadrupole couplings: oxygen vacancies in amorphous InGaZnO₄ (cooled at 270 K/ps)", "cell": {"name": "cell 4, site 136", "atoms_with_no_defect": "In24 Ga24 Zn24 O96", "side_Å": 12.87, "film's_density_g/cm³": 5.75}, "charge": "+2", "metals_about_the_vacant_site_in_the_perfect_film": "InZn2", "atoms_within_4_Å_of_the_defect_or_described_below,_by_their_numbers_in_this_cell,_xyz_in_Å": "the vacant site: 0.00 0.00 0.00; Zn 63: -1.04 -1.53 -0.04; O 151: -0.70 -0.80 1.78; Zn 55: 0.70 0.32 2.14; In 18: -0.13 1.44 -1.92; O 166: 0.20 -2.16 -1.35; O 147: 1.92 1.35 -1.56; O 95: -2.09 0.84 -1.86; O 146: 1.94 1.65 1.68; O 127: 2.84 -1.31 -0.25; O 77: -2.96 -1.46 -0.07; Zn 53: 1.00 -1.26 -2.89; In 19: 3.22 0.80 0.10; O 130: -2.00 2.92 0.41; O 126: -0.09 0.20 -3.60; Ga 41: 1.37 -3.36 -0.51; O 159: 0.27 3.39 -1.41; O 145: -0.41 2.00 3.07; O 91: 1.65 -3.10 1.26; Zn 66: -0.69 -2.57 2.63; O 96: -1.18 -3.51 0.99; Ga 28: -2.01 2.48 2.21; O 141: -3.16 1.07 2.20", "about_this_form": ["The perfect film here is a lower form of the cell, to which the search for this defect led."], "nuclei": [{"nucleus": "¹⁷O of atom 95", "is": "the most changed O within 4 Å", "neighbours_(and_how_many_O_each_metal_has)": "Zn at 1.96 Å (4 O), Zn at 1.98 Å (4 O), In at 2.05 Å (4 O)", "from_the_defect_Å": 2.93, "in_the_perfect_film": "Zn at 1.92 Å (4 O), Zn at 1.95 Å (4 O), In at 2.16 Å (5 O), In at 2.60 Å (5 O)", "moved_from_there_Å": 0.23, "in_the_perfect_film_in_r²SCAN": {"C_Q_MHz": 3.77, "η": 0.52}, "C_Q_MHz": {"r²SCAN": 4.04, "LAK": 3.77, "HSE06": 4.25}, "η": {"r²SCAN": 0.9, "LAK": 0.96, "HSE06": 0.92}}, {"nucleus": "¹¹⁵In of atom 18", "is": "the most changed metal within 4 Å", "neighbours": "O at 2.05, 2.06, 2.08 and 2.08 Å; nearest metal Zn at 3.00 Å", "from_the_defect_Å": 2.4, "in_the_perfect_film": "O at 2.05, 2.11, 2.14, 2.16 and 2.18 Å; nearest metal Zn at 3.07 Å", "moved_from_there_Å": 0.38, "in_the_perfect_film_in_r²SCAN": {"C_Q_MHz": 118, "η": 0.51}, "C_Q_MHz": {"r²SCAN": 504, "LAK": 494, "HSE06": 535}, "η": {"r²SCAN": 0.46, "LAK": 0.46, "HSE06": 0.47}}], "other_atoms_within_4_Å": {"columns": "the atom (and its neighbours), its distance from the defect in Å, C_Q in MHz in the perfect film in r²SCAN, the same here in r²SCAN, LAK and HSE06, and η here in r²SCAN", "rows": ["Zn 63 (4 O) 1.85 37.1 34.0 34.6 34.5 0.47", "O 151 (Zn4, was InZn3) 2.07 2.14 3.11 2.95 3.15 0.29", "Zn 55 (4 O) 2.27 42.4 -41.0 -41.1 -43.8 0.64", "O 166 (InGaZn2) 2.56 -2.45 3.47 3.23 3.59 0.71", "O 147 (In3Ga) 2.82 0.99 -2.73 -2.57 -2.90 0.49", "O 146 (InGaZn, was InGaZn2) 3.05 -4.55 -5.16 -4.98 -5.36 0.76", "O 127 (InGaZn, was InGa2Zn) 3.14 2.71 3.06 2.87 3.19 0.34", "O 77 (In2Zn) 3.30 5.09 5.38 4.90 5.69 0.52", "Zn 53 (4 O) 3.31 -15.9 12.7 13.1 12.9 0.08", "In 19 (6 O) 3.32 162 163 159 174 0.76", "O 130 (Ga2Zn) 3.57 4.89 4.70 4.30 4.94 0.49", "O 126 (InZn3) 3.61 2.56 2.01 1.91 2.12 0.76", "Ga 41 (4 O, was 5 O) 3.66 26.2 27.8 28.2 28.7 0.20", "O 159 (InGa2) 3.68 4.58 4.71 4.31 4.95 0.12", "O 145 (InGa2Zn2) 3.69 2.91 2.93 2.85 3.02 0.66", "O 91 (InGa2) 3.73 3.12 3.44 3.22 3.62 0.87", "Zn 66 (4 O) 3.74 23.2 -21.2 -21.6 -22.1 0.56", "O 96 (InGaZn2) 3.83 -2.78 2.24 -2.07 2.42 0.95", "Ga 28 (4 O) 3.88 19.7 19.9 19.9 20.7 0.45", "O 141 (InGaZn) 4.00 6.21 6.36 5.95 6.56 0.27"]}, "run_times": ["r²SCAN ground state, with core levels and field gradients, in VASP, 2 runs (167 to 168 atoms): 811 to 1,202 s each on 16 vCPUs (AMD EPYC, Intel Xeon).", "LAK ground state, with core levels and field gradients, in VASP (167 atoms): 841 s on 16 vCPUs (AMD EPYC).", "HSE06 ground state, with core levels and field gradients, in VASP (167 atoms): 3,497 s on 16 vCPUs (AMD EPYC)."]}